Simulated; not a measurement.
{"material": "amorphous SiO₂/largely crystalline HfO₂ with an oxide layer of 75% Gd and 25% Sr", "family": "dipole layers between amorphous silica and largely crystalline hafnia", "design": {"dopant": "Sr", "codopant": "Gd", "share": 75}, "added_cations_1e14_per_cm2": {"Gd": 5.44, "Sr": 1.81}, "method": "Learned potentials made this structure. NEP89 quenched the two films, and PET-MAD relaxed them, and then, with every mass set to 25 u, melted the middle of the stack at 5000 K, held it at 3200 K for 4.5 ps, cooled it to 1400 K in 9 ps and then to 100 K, and relaxed it. r²SCAN in VASP at 420 eV (PAW, Γ point, dipole correction) then relaxed it for up to 12 steps, towards 0.12 eV/Å. Atoms tagged 0 stayed where the potentials put them, and those tagged 2 moved as one body. A threshold shift is the vacuum step of a blank, which is the same stack with a layer of HfO₂, less this stack's. The learned potential is poor for open 4f shells, so it melted Y in place of Gd, and only the DFT relaxation tells the two apart. There Gd is trivalent, with its 4f electrons held in the core, so their levels are left out of the gap. Our DFT code has no PAW file of Eu, Gd or Yb with 4f in the core, so VASP calculated these cells. The undoped ones are our DFT code's.", "check_against_measurements": "This method missed its check: for six elements, differences between mean shifts were 0.32 V off, where 0.25 was allowed and predicting no change gives 0.44. That supports a large change's direction, and not its size. The other quantities are unchecked. Measured with Gd alone, in other stacks: about −0.35 V from a cap of unknown dose, though +0.11 V without the gate's silicon overlayer (Caraveo-Frescas et al., Applied Physics Letters, 2012). Measured with Sr alone, in other stacks: the most negative of five caps of unknown dose (Kirsch et al., Applied Physics Letters, 2008), whose shifts were 0.25 to 0.6 V in size (Sivasubramani et al., VLSI Symposium 2007).", "limits": "There is no silicon channel, gate metal or fixed charge, and the layer was put at the interface by hand. The potentials have no explicit long-range electrostatics. PET-MAD's energies favour large dipoles more than r²SCAN's do, so it probably exaggerates differences between layers. The slab's free faces can set its gap. The melt's height is fixed by an assumed volume for each oxide, which the added thickness mostly repeats.", "note": "This is one small glass. Its step scatters from glass to glass by 0.6 to 1.2 V, depending on the layer, so only the mean of many is a prediction. A state's shares are of its weight inside VASP's PAW spheres, and another division would give other shares.", "zero_of_the_shifts": "The blank only adds HfO₂ to HfO₂, which should shift nothing, yet its vacuum step lies 0.26 ± 0.05 V from that of the stack with no layer, for an unknown cause. So the zero of these shifts is unsure by about that much, and those from the blank were mostly more negative than the measured ones.", "threshold_shift_of_all_cells_V": {"mean": -0.618, "standard_error": 0.074, "cells": 128, "mean_from_the_stack_with_no_layer": -0.353}, "r2SCAN": {"vacuum_step_hafnia_less_silica_eV": -1.902, "slab_gap_eV": 3.886, "highest_filled_state_shares": {"O": 0.98, "Si": 0.01, "Hf": 0.0, "Gd": 0.0, "Sr": 0.0}, "lowest_empty_state_shares": {"O": 0.14, "Si": 0.0, "Hf": 0.86, "Gd": 0.0, "Sr": 0.0}, "threshold_shift_V": 0.284, "largest_force_left_eV_per_angstrom": 0.306, "dopants": {"Gd": {"effective_coordination_number": 5.58, "oxygen_bond_angstrom": 2.31, "share_of_its_oxygens_on_Si": 0.33, "share_of_its_oxygens_on_Hf": 0.74}, "Sr": {"effective_coordination_number": 5.49, "oxygen_bond_angstrom": 2.537, "share_of_its_oxygens_on_Si": 0.82, "share_of_its_oxygens_on_Hf": 0.09}}, "Si_O_Si_bridges": 42, "oxygens_on_one_Si": 12, "O_O_bonds": 0}, "structure_from_the_learned_potentials": {"cell_angstrom": [10.5, 10.5, 30.0], "elements": "O O O O O O Si Si O Si Si O Si Si O O O Si O O O O O Si O Si O O O O O O Si O O Si Si Si O Si O O O O Si O O O Si O O Si Si Si O Si O O O Si O Si O O O Si O O O Si O O O Hf O Hf O O Hf O O O O O Hf Hf O O O O O O Hf O Hf O O O O Hf O O O O O O Hf Hf Hf Hf O O Hf O O O Hf Hf O O O Hf O O O Hf Hf Hf O Hf O O O Hf Hf O O Hf O O O O O Hf Gd O O O O Gd Gd O Sr O Gd Gd O O Sr O O O Gd", "tags": "0100101101011100000011111000011001011101100101010000111000100011111111112112211222121222121121121111222111121211222221222121222221211211121121111111111111111111111", "positions_angstrom": [[6.141, 8.973, 7.792], [4.031, 0.755, 11.487], [9.391, 1.949, 9.552], [10.166, 5.298, 6.746], [1.092, 7.692, 10.247], [6.963, 2.756, 8.904], [8.351, 3.199, 9.696], [0.371, 7.89, 14.8], [1.742, 6.793, 5.974], [4.397, 9.688, 11.115], [8.683, 5.002, 7.352], [7.222, 10.044, 13.796], [7.146, 4.026, 12.324], [2.126, 9.453, 12.92], [5.403, 3.307, 6.946], [3.148, 7.397, 8.15], [1.824, 9.548, 8.475], [3.17, 6.574, 6.746], [3.683, 3.306, 8.924], [4.172, 9.455, 9.541], [9.888, 6.142, 11.338], [3.24, 4.97, 16.482], [7.792, 5.502, 12.777], [2.663, 3.776, 10.174], [7.28, 6.501, 10.382], [0.199, 6.823, 6.496], [8.494, 9.266, 7.068], [4.538, 7.1, 6.017], [6.724, 8.22, 5.496], [1.996, 2.389, 10.676], [4.11, 5.802, 13.69], [7.877, 6.436, 7.13], [0.592, 8.653, 9.062], [4.663, 6.614, 11.102], [10.077, 9.801, 9.545], [9.012, 0.405, 10.047], [0.962, 6.214, 10.884], [7.466, 9.576, 12.266], [7.638, 0.006, 9.306], [8.327, 6.575, 11.662], [1.524, 0.223, 12.069], [3.407, 5.007, 6.997], [8.854, 4.558, 8.925], [1.496, 4.952, 9.932], [5.357, 8.448, 6.435], [6.632, 3.102, 13.483], [4.016, 9.436, 6.777], [2.89, 2.269, 13.236], [8.147, 7.855, 6.286], [7.968, 3.675, 6.666], [6.979, 1.038, 6.958], [7.304, 10.127, 7.779], [2.567, 1.477, 11.899], [5.83, 5.742, 10.335], [5.955, 9.529, 11.581], [4.506, 4.257, 7.913], [0.11, 7.644, 7.898], [5.345, 5.358, 8.826], [8.194, 8.11, 12.178], [3.329, 9.028, 8.225], [9.567, 7.525, 5.518], [6.842, 2.643, 7.294], [8.266, 3.385, 11.29], [1.003, 8.815, 16.005], [3.311, 8.799, 11.972], [5.24, 1.146, 17.354], [3.494, 4.346, 11.447], [8.526, 0.149, 11.587], [6.003, 4.404, 11.213], [3.654, 5.834, 12.145], [0.829, 8.544, 13.367], [9.245, 7.784, 15.146], [10.358, 3.619, 24.502], [1.673, 6.646, 20.441], [10.413, 5.329, 20.874], [10.356, 10.31, 22.976], [5.107, 9.191, 22.689], [9.885, 4.562, 16.833], [6.812, 9.353, 18.716], [5.106, 6.469, 22.49], [5.107, 3.94, 22.68], [6.854, 3.62, 24.499], [5.148, 8.186, 19.126], [8.606, 9.195, 22.684], [1.549, 1.457, 20.277], [6.856, 5.058, 22.97], [10.359, 6.426, 24.442], [10.354, 1.176, 24.453], [1.333, 2.407, 15.673], [1.605, 9.19, 22.685], [10.422, 0.089, 20.772], [10.35, 2.627, 20.617], [1.606, 7.717, 24.073], [3.345, 2.48, 20.144], [10.282, 2.542, 16.783], [8.607, 3.944, 22.688], [3.349, 7.828, 20.796], [6.982, 5.499, 16.684], [7.472, 8.096, 20.079], [5.169, 1.526, 20.421], [5.114, 1.218, 22.492], [8.606, 6.472, 22.487], [3.353, 8.866, 24.504], [10.411, 7.887, 20.618], [4.899, 0.205, 18.727], [8.837, 2.71, 18.576], [3.408, 9.204, 19.335], [1.606, 2.47, 24.078], [10.298, 4.157, 19.204], [5.106, 7.719, 24.076], [3.799, 7.732, 16.704], [8.687, 5.472, 18.868], [10.358, 5.056, 22.97], [3.357, 6.423, 24.446], [1.611, 6.467, 22.488], [10.355, 8.867, 24.5], [3.356, 10.304, 22.975], [8.718, 6.468, 16.802], [6.856, 6.426, 24.444], [6.857, 8.868, 24.502], [8.607, 1.224, 22.492], [10.486, 9.216, 19.098], [1.608, 3.937, 22.684], [4.1, 1.072, 16.258], [3.358, 3.617, 24.501], [3.357, 5.056, 22.971], [8.606, 7.722, 24.072], [5.108, 2.472, 24.074], [3.359, 1.175, 24.445], [8.693, 6.705, 20.466], [1.602, 1.217, 22.495], [6.841, 2.624, 20.35], [1.674, 0.036, 18.719], [6.857, 10.31, 22.977], [5.028, 6.533, 20.368], [6.771, 0.124, 20.697], [3.337, 5.32, 20.809], [8.607, 2.472, 24.079], [3.34, 0.044, 20.849], [5.002, 5.34, 18.765], [6.861, 1.177, 24.453], [0.935, 6.403, 15.043], [1.118, 2.709, 18.413], [8.601, 1.401, 20.258], [3.284, 4.001, 18.465], [6.649, 0.448, 16.975], [9.754, 0.744, 16.193], [2.907, 10.022, 14.2], [6.84, 5.504, 20.801], [6.875, 4.191, 18.663], [2.011, 0.318, 15.915], [8.722, 10.331, 18.868], [5.125, 1.305, 13.795], [1.801, 8.046, 18.873], [8.214, 9.816, 15.707], [1.912, 6.831, 16.973], [2.024, 6.224, 12.139], [5.285, 2.606, 18.094], [2.09, 4.288, 14.335], [1.488, 5.378, 18.812], [9.831, 7.652, 18.003], [7.4, 8.263, 17.13], [4.924, 6.181, 15.861]]}, "structure_after_r2SCAN": {"cell_angstrom": [10.5, 10.5, 30.0], "elements": "O O O O O O Si Si O Si Si O Si Si O O O Si O O O O O Si O Si O O O O O O Si O O Si Si Si O Si O O O O Si O O O Si O O Si Si Si O Si O O O Si O Si O O O Si O O O Si O O O Hf O Hf O O Hf O O O O O Hf Hf O O O O O O Hf O Hf O O O O Hf O O O O O O Hf Hf Hf Hf O O Hf O O O Hf Hf O O O Hf O O O Hf Hf Hf O Hf O O O Hf Hf O O Hf O O O O O Hf Gd O O O O Gd Gd O Sr O Gd Gd O O Sr O O O Gd", "tags": "0100101101011100000011111000011001011101100101010000111000100011111111112112211222121222121121121111222111121211222221222121222221211211121121111111111111111111111", "positions_angstrom": [[6.141, 8.973, 7.792], [4.052, 0.722, 11.47], [9.391, 1.949, 9.552], [10.166, 5.298, 6.746], [1.109, 7.694, 10.233], [6.963, 2.756, 8.904], [8.354, 3.198, 9.692], [0.196, 7.802, 14.473], [1.742, 6.793, 5.974], [4.411, 9.656, 11.103], [8.683, 5.002, 7.352], [7.222, 10.0, 13.748], [7.176, 4.027, 12.322], [2.049, 9.37, 12.789], [5.403, 3.307, 6.946], [3.148, 7.397, 8.15], [1.824, 9.548, 8.475], [3.17, 6.574, 6.746], [3.683, 3.306, 8.924], [4.172, 9.455, 9.541], [9.926, 6.12, 11.325], [3.072, 5.137, 16.271], [7.83, 5.501, 12.758], [2.699, 3.79, 10.19], [7.331, 6.458, 10.342], [0.199, 6.823, 6.496], [8.494, 9.266, 7.068], [4.538, 7.1, 6.017], [6.724, 8.22, 5.496], [2.031, 2.407, 10.693], [4.165, 5.928, 13.678], [7.877, 6.436, 7.13], [0.592, 8.653, 9.062], [4.722, 6.638, 11.068], [10.077, 9.801, 9.545], [9.018, 0.407, 10.039], [0.996, 6.222, 10.873], [7.484, 9.551, 12.217], [7.638, 0.006, 9.306], [8.366, 6.557, 11.626], [1.527, 0.193, 11.967], [3.407, 5.007, 6.997], [8.854, 4.558, 8.925], [1.53, 4.955, 9.937], [5.357, 8.448, 6.435], [6.69, 3.08, 13.475], [4.016, 9.436, 6.777], [2.906, 2.172, 13.24], [8.147, 7.855, 6.286], [7.968, 3.675, 6.666], [6.979, 1.038, 6.958], [7.304, 10.127, 7.779], [2.589, 1.436, 11.872], [5.869, 5.73, 10.318], [5.966, 9.493, 11.56], [4.506, 4.257, 7.913], [0.11, 7.644, 7.898], [5.345, 5.358, 8.826], [8.225, 8.103, 12.091], [3.329, 9.028, 8.225], [9.567, 7.525, 5.518], [6.842, 2.643, 7.294], [8.29, 3.39, 11.286], [0.717, 8.774, 15.69], [3.31, 8.75, 11.917], [5.092, 0.984, 17.111], [3.516, 4.379, 11.481], [8.527, 0.157, 11.577], [6.022, 4.401, 11.218], [3.71, 5.908, 12.131], [0.687, 8.484, 13.069], [9.076, 7.61, 14.824], [10.177, 3.439, 24.207], [1.484, 6.47, 20.169], [10.194, 5.122, 20.62], [10.175, 10.13, 22.681], [4.925, 9.011, 22.394], [9.703, 4.543, 16.428], [6.715, 9.241, 18.429], [4.924, 6.289, 22.195], [4.926, 3.76, 22.385], [6.673, 3.44, 24.204], [5.26, 8.045, 19.179], [8.425, 9.015, 22.388], [1.418, 1.206, 19.964], [6.675, 4.878, 22.675], [10.178, 6.246, 24.146], [10.173, 0.996, 24.158], [1.355, 2.552, 15.595], [1.424, 9.01, 22.39], [10.191, -0.12, 20.51], [10.165, 2.411, 20.34], [1.424, 7.537, 23.778], [3.169, 2.272, 19.819], [10.17, 2.575, 16.451], [8.426, 3.764, 22.392], [3.187, 7.57, 20.384], [6.781, 5.384, 16.449], [8.0, 8.204, 19.514], [4.965, 1.307, 20.125], [4.933, 1.038, 22.197], [8.425, 6.292, 22.192], [3.172, 8.686, 24.209], [10.274, 7.612, 20.435], [4.749, -0.003, 18.432], [8.684, 2.639, 18.258], [3.29, 8.912, 18.881], [1.425, 2.29, 23.783], [10.127, 3.959, 18.99], [4.924, 7.539, 23.781], [3.49, 7.994, 17.04], [8.576, 5.342, 18.562], [10.177, 4.876, 22.675], [3.176, 6.243, 24.15], [1.43, 6.287, 22.192], [10.173, 8.687, 24.205], [3.175, 10.124, 22.68], [8.554, 6.311, 16.461], [6.674, 6.246, 24.149], [6.675, 8.688, 24.207], [8.426, 1.044, 22.197], [10.16, 8.977, 18.934], [1.427, 3.757, 22.388], [3.95, 1.017, 16.025], [3.176, 3.437, 24.206], [3.176, 4.876, 22.676], [8.424, 7.542, 23.777], [4.927, 2.292, 23.779], [3.178, 0.995, 24.15], [8.546, 6.503, 20.199], [1.421, 1.037, 22.2], [6.678, 2.424, 20.074], [1.445, -0.132, 18.418], [6.675, 10.13, 22.682], [4.789, 6.296, 20.098], [6.634, -0.072, 20.387], [3.139, 5.078, 20.543], [8.426, 2.292, 23.784], [3.184, -0.161, 20.537], [4.794, 5.243, 18.405], [6.68, 0.997, 24.158], [0.836, 6.354, 14.726], [0.94, 2.581, 18.169], [8.434, 1.262, 19.941], [3.057, 3.804, 18.068], [6.507, 0.316, 16.7], [9.826, 0.783, 15.786], [2.752, 9.842, 14.145], [6.681, 5.442, 20.464], [6.712, 4.04, 18.358], [1.786, 0.298, 15.783], [8.601, 10.366, 18.398], [5.181, 1.258, 13.744], [1.486, 7.948, 18.728], [8.297, 9.712, 15.6], [1.544, 6.787, 16.787], [2.076, 6.261, 12.108], [5.129, 2.425, 17.888], [2.109, 4.299, 14.097], [1.268, 5.226, 18.544], [9.752, 7.507, 17.562], [7.156, 8.094, 16.836], [4.836, 6.375, 15.978]]}, "run_times": ["melt and quench of 2 cells with the learned potential PET-MAD, 64 runs (163 atoms): 2,127 to 6,183 s each on 4 vCPUs (AMD EPYC, Intel Xeon).", "r²SCAN relaxation in VASP, 128 runs (163 atoms): 764 to 6,133 s each on 16 vCPUs (AMD EPYC, Intel Xeon).", "HSE06 single point in VASP, 4 runs (163 atoms): 1,410 to 1,821 s each on 16 vCPUs (AMD EPYC, Intel Xeon)."]}